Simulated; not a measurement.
{"formula": "SrCaZnSb2", "space_group": "Cmc2_1", "property": "refractive index and optical absorption", "method": {"name": "r²SCAN+rVV10 by independent particles, moved to HSE06's gap, without excitons, local fields, phonons or spin–orbit coupling", "program": "dft", "known_error": "In our tests on 54 crystals with direct gaps over 1.2 eV, it missed the refractive index measured below the gap by 3% on average, while Abbe numbers were about a quarter too high, and absorption near the edge was often only half the measured."}, "notes": ["If p, d or f levels of Sb form a band edge, spin–orbit coupling mixes them, which can brighten a weak or forbidden transition, though not one that parity forbids, and can shrink the spread between polarisations.", "Coordinates of k are in the reciprocal axes of the conventional cell.", "The remaining notes are on the crystal's structure and ground state.", "With spin–orbit coupling a gap in r²SCAN+rVV10 is usually too narrow, so it needn't be nearer the real one than the gap without."], "caution": "Some of these results are doubtful; see the notes after them.", "structure": {"cell": {"a": 4.585, "b": 17.621, "c": 7.234}, "sites": [["Sr", "4a", 0, 0.202, 0], ["Ca", "4a", 0, 0.0168, 0.282], ["Zn", "4a", 0, 0.41, 0.1233], ["Sb", "4a", 0, 0.1629, 0.5261], ["Sb", "4a", 0, 0.4365, 0.5027]], "relaxed_in": "r²SCAN+rVV10", "starting_structure": "a calculated one from the Open Quantum Materials Database"}, "values": {"refractive_index_at_long_wavelengths": 3.28, "electronic_permittivity": 10.7, "refractive_index_at_589_nm": 4.05, "refractive_index_at_589_nm_by_polarisation": {"along a": 4.26, "along b": 4.05, "along c": 3.85}, "birefringence_at_long_wavelengths": 0.076, "birefringence_at_589_nm": 0.407, "abbe_number": null, "onset_of_direct_absorption_at_1_per_μm_eV": 0.95, "onset_above_band_gap_eV": 0.36, "onset_of_direct_absorption_at_10_per_μm_eV": 2.25, "direct_absorption_at_589_nm_per_μm": 5.6, "efficiency_of_an_ideal_solar_cell_0.5_μm_thick_by_direct_absorption_percent": 13.0}, "ground_state": {"method": "r²SCAN+rVV10", "program": "dft", "energy_above_hull_meV_per_atom": 0, "magnetic_order": "none"}, "notes_on_the_results": {"notes": ["Every transition is moved up by 0.22 eV, which makes the least direct gap 0.91 eV, as in HSE06. The band gap in HSE06 is 0.58 eV, and without phonons nothing is absorbed between the two.", "The transition across r²SCAN+rVV10's least direct gap, at a point near k = (0, 0.34, 0), is weak: its Kane energy 2|p|²/m is 0.41 eV, as a mean over polarisations (0.00 along a, 0.07 along b and 1.2 along c). The first transition at that point whose mean Kane energy is 1 eV or more lies 1.45 eV higher.", "Some polarisation reaches 1 per μm at 0.91 eV, and at 1.21 eV all of them do, a spread of 0.30 eV. By axis, it is first reached at 1.11 eV along a, 1.21 eV along b and 0.91 eV along c.", "Up to 8 eV, the mean ε₂, smoothed, has a peak of 20 at 3.1 eV.", "Light of 589 nm lies above the direct gap, so the index there is the real part of a complex one, which we haven't tested and which can change fast with the wavelength. The mean index rises by 0.7588 from 656 to 486 nm, for an Abbe number of 4.0, which doesn't count, since the crystal absorbs at or near those wavelengths.", "Sunlight (AM1.5G) offers 63.2 mA/cm² above the band gap of 0.58 eV, of which a film 500 nm thick on a mirror, with no reflection at its front, absorbs 46.2 by direct transitions. With only the radiative loss of a perfect absorber with that gap, a film's efficiency would be 13.0%. With so indirect a gap a real film also absorbs with a phonon's help, as silicon does, and could be far more efficient.", "Spin–orbit coupling, which is left out, narrows the least direct gap by 0.17 eV, and may move the onsets by as much. The absorption at 589 nm could then be much stronger.", "The onsets share the error of HSE06's gap. In our tests on 27 semiconductors to which it gave under 1 eV, HSE06 missed the measured gap by 0.2 eV on average.", "The remaining notes are on the crystal's structure and ground state.", "In r²SCAN+rVV10, a gap as narrow as this crystal's is often half the real one, or less."]}, "run_times": {"this_property": ["HSE06 single point with band energies (10 atoms, 48 k-points, bands at 1 k-point): 26 s on 16 vCPUs (AMD EPYC).", "r²SCAN+rVV10 single point with independent-particle optics, 2 runs (10 atoms, 144 k-points): 61 s (1 k-point for the optics, 37 empty bands) and 15 min (72 empty bands) on 4 vCPUs (AMD EPYC).", "Together these used 73 vCPU-minutes."]}}